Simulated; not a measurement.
{"formula": "Cu2HgGeS4", "space_group": "I-42m", "property": "point defect", "of": {"defect": "Sb on Ge's site"}, "method": {"name": "HSE06 supercell at one k-point, with the atoms held where r²SCAN left them after a search in PBEsol, and corrected for its size", "program": "VASP 6.6.1, with our DFT code for the band gap and the permittivities, and pydefect 0.10.1 for the correction", "known_error": "Twenty donors' levels were 0.13 eV from measured ones on average, but the eight deeper than 0.1 eV were 0.3 off and the worst 1.2."}, "notes": ["Charges from +1 to −1 were calculated, in a supercell of 48 atoms whose images lie 10.2 Å apart. There, at one mean-value k-point, away from Γ, VASP relaxed nine defect structures with PBEsol, and then, with r²SCAN, the best at each charge that the defect held. A relaxation stops, often at its first step in the second functional, once it is predicted to gain under 4 meV more in the first or 8 meV in the second, and that gain is counted. One that runs out of steps may have up to 50 meV left. The size correction (after Kumagai and Oba) uses a static permittivity of 12.3 to 15.0 by axis, from our DFT code's perturbation theory with r²SCAN. That functional gives this crystal a direct gap of only 0.31 eV, so the permittivity is a rough one, from a coarse k-mesh that avoids the points of high symmetry.", "Only the nearest neighbours are listed, so longer bonds may be left out.", "The remaining notes are on the crystal's structure and ground state.", "The ground state's two gaps alone don't show whether spin–orbit coupling has inverted the bands.", "r²SCAN puts Cu's and Ag's filled d levels too high, so such a compound's gap is typically 0.6 to 1.1 eV too narrow, and can close."], "caution": "Some of these results are doubtful; see the notes after them.", "values": {"host_band_gap_eV": 1.08, "stable_charges": [1, 0], "further_charges_may_be_stable": true, "transition_levels": [{"charges": "+1/0", "above_valence_band_eV": null, "below_conduction_band_eV": null}]}, "structure": {"cell": {"a": 5.507, "c": 10.492}, "sites": [["Cu", "4d", 0, 0.5, 0.25], ["Hg", "2a", 0, 0, 0], ["Ge", "2b", 0, 0, 0.5], ["S", "8i", 0.2251, 0.2251, 0.365]], "relaxed_in": "r²SCAN", "starting_structure": "a measured one from the Crystallography Open Database"}, "ground_state": {"method": "r²SCAN", "program": "our DFT code", "energy_above_hull_meV_per_atom": 0, "magnetic_order": "none"}, "notes_on_the_results": {"notes": ["VASP then ran HSE06 on two of the defect's structures and on the perfect cell, with the atoms held. Those are the states that were stable in r²SCAN or might become so, and the hybrid hasn't tested any other charge. The valence-band top is the perfect cell's highest level, moved by r²SCAN's step from its k-point to the true top, and the gap of 1.1 eV is HSE06's by our DFT code. These values leave out spin–orbit coupling, which narrows the ground state's gap by 0.03 eV.", "As the Fermi level rises through the gap, the defect's charge goes from +1 to 0. (+1/0) isn't settled: at a charge of 0, not every starting structure settled in the search for a distortion that traps its electron. It isn't known whether the defect can turn negative.", "Counting from the valence-band top, the study from r²SCAN's energies, in the same gap, has (+1/−1) unsettled at 1.03 eV. Not all of that study's levels are settled.", "At a charge of +1, it has 4 S at 2.42 Å, where Ge had 4 S at 2.25 Å."]}, "run_times": {"this_property": ["Our DFT code, HSE06 single point with band energies (8 atoms, 5×5×5 k-mesh, bands at 2 k-points): 45 s on 16 vCPUs (AMD EPYC).", "Our DFT code, r²SCAN single point with band energies (8 atoms, 147 k-points, bands at 4 k-points): 6 s on 4 vCPUs (AMD EPYC).", "Our DFT code, r²SCAN DFPT permittivity and Born charges with their ground state (8 atoms, 75 k-points): 5.3 min on 4 vCPUs (AMD EPYC).", "Our DFT code, r²SCAN DFPT Γ-point phonons with their ground state (8 atoms, 75 k-points): 6.4 min on 16 vCPUs (AMD EPYC).", "pydefect, finite-size charge corrections, 13 runs: 2 s each on 4 vCPUs (Intel Xeon), summing to 26 s.", "Its runs, timed or not, include those on the perfect crystal, and the semilocal search for the defect's structures."]}}